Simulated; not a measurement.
{"series": "on several surfaces: first SnBr₄ binds at X–H and loses Br as HBr; and in this step H₂O replaces the grafted group's Br with OH, releasing HBr", "what_changes": "the surface", "about": "These values are gathered from the members' own records, and the series may have further members that aren't given here. A pair of members is compared in the methods that have both. The methods disagree on it if two put it in opposite orders, each by more than any stated margin, and it's otherwise too close to tell if one is within that margin. Signs are counted likewise. A percentage is null where the mean size is within the margin. Agreement between methods doesn't show that they're right.", "quantities": [{"quantity": "the barrier from the lowest earlier minimum on the surface to the saddle, in eV", "methods_and_checks": ["Plane-wave PAW DFT on slabs in the DFT code, with no zero-point terms. A learned potential proposed the structures, r²SCAN+rVV10 converged them, and any other method is a single point on those. This sort of step missed our check against measurements. Against 4 measured apparent activation energies, of silanes with silica's OH and of water with Al–CH₃, with zero-point terms added, r²SCAN+rVV10 was off by 0.27 eV on average (31% of their mean size), and too low in 2. On the same structures the error was 0.26 eV (30%) in HSE06-D3(BJ), 0.28 eV (33%) in rev-vdW-DF2, 0.48 eV (56%) in RPBE. Of 5 differences over 0.3 eV between those cases, r²SCAN+rVV10 had the right sign in 3, and was off by 0.45 eV (55%) on average. One reference was measured in supercritical CO₂, and one is our slope through two measured rates. No barrier of a metal precursor, or on a nitride, was checked. As a rough test of energies, one molecule's ligand exchanges in r²SCAN+rVV10 released this share of a whole cycle's measured heat, which includes the film's condensation: 72% for Al₂O₃. RPBE has no dispersion term, so can put a state that dispersion binds, as it does a large adsorbed molecule, far too high. The methods' agreement is therefore also counted without it."], "members": [{"member": "amorphous InGaZnO₄ with 6.9 OH per nm²", "note": "Its own record lists a doubt. It counts from the gas bound at another site. It lies at whichever site of one amorphous patch its own search chose, so a difference from another member can be that of their sites. Its saddle is very loose, or another motion's.", "r²SCAN+rVV10": 1.58, "HSE06-D3(BJ)": 1.7, "rev-vdW-DF2": 1.42, "RPBE": 1.54, "ωB97M-V": 1.57}, {"member": "hydroxylated bixbyite In₂O₃(111), with 3.4 bridging OH per nm²", "note": "Its own record lists a doubt. It counts from the gas bound at another site.", "r²SCAN+rVV10": 1.53, "HSE06-D3(BJ)": 1.57, "rev-vdW-DF2": 1.43, "RPBE": 1.32, "ωB97M-V": 1.5}, {"member": "hydroxylated rutile SnO₂(110), with 4.7 terminal OH and 4.7 bridging OH per nm²", "r²SCAN+rVV10": 0.9, "HSE06-D3(BJ)": 1.05, "rev-vdW-DF2": 0.93, "RPBE": 0.88, "ωB97M-V": 0.99}, {"member": "hydroxylated wurtzite ZnO(0001), with 5.6 bridging OH per nm²", "note": "Only a part of the step has a saddle."}, {"member": "hydroxylated β-Ga₂O₃(010), with 5.8 terminal OH and 5.8 bridging OH per nm²", "note": "Only a part of the step has a saddle."}], "agreement": {"margin": 0.03, "all methods but RPBE": {"on_each_member's_sign": {"agree": 3, "disagree": 0}, "on_each_pair's_order": {"agree": 2, "disagree": 0, "too_close_to_tell": 1}}, "all methods": {"on_each_member's_sign": {"agree": 3, "disagree": 0}, "on_each_pair's_order": {"agree": 2, "disagree": 0, "too_close_to_tell": 1}}, "HSE06-D3(BJ) against r²SCAN+rVV10": {"on_each_member's_sign": {"agree": 3, "disagree": 0}, "on_each_pair's_order": {"agree": 3, "disagree": 0}, "mean_difference": 0.103, "mean_absolute_difference_as_percent_of_the_mean_size": 7.7, "mean_absolute_difference_in_changes_between_members_as_percent_of_their_mean_size": 16.2}, "rev-vdW-DF2 against r²SCAN+rVV10": {"on_each_member's_sign": {"agree": 3, "disagree": 0}, "on_each_pair's_order": {"agree": 2, "disagree": 0, "too_close_to_tell": 1}, "mean_difference": -0.0767, "mean_absolute_difference_as_percent_of_the_mean_size": 7.2, "mean_absolute_difference_in_changes_between_members_as_percent_of_their_mean_size": 27.9}, "ωB97M-V against r²SCAN+rVV10": {"on_each_member's_sign": {"agree": 3, "disagree": 0}, "on_each_pair's_order": {"agree": 3, "disagree": 0}, "mean_difference": 0.0167, "mean_absolute_difference_as_percent_of_the_mean_size": 3.2, "mean_absolute_difference_in_changes_between_members_as_percent_of_their_mean_size": 17.6}, "RPBE against r²SCAN+rVV10": {"on_each_member's_sign": {"agree": 3, "disagree": 0}, "on_each_pair's_order": {"agree": 3, "disagree": 0}, "mean_difference": -0.09, "mean_absolute_difference_as_percent_of_the_mean_size": 6.7, "mean_absolute_difference_in_changes_between_members_as_percent_of_their_mean_size": 27.9}}}, {"quantity": "the largest rise on the whole way from the reactants to the products, any desorption included, in eV", "methods_and_checks": ["Plane-wave PAW DFT on slabs in the DFT code, with no zero-point terms. A learned potential proposed the structures, r²SCAN+rVV10 converged them, and any other method is a single point on those. This sort of step missed our check against measurements. Against 4 measured apparent activation energies, of silanes with silica's OH and of water with Al–CH₃, with zero-point terms added, r²SCAN+rVV10 was off by 0.27 eV on average (31% of their mean size), and too low in 2. On the same structures the error was 0.26 eV (30%) in HSE06-D3(BJ), 0.28 eV (33%) in rev-vdW-DF2, 0.48 eV (56%) in RPBE. Of 5 differences over 0.3 eV between those cases, r²SCAN+rVV10 had the right sign in 3, and was off by 0.45 eV (55%) on average. One reference was measured in supercritical CO₂, and one is our slope through two measured rates. No barrier of a metal precursor, or on a nitride, was checked. As a rough test of energies, one molecule's ligand exchanges in r²SCAN+rVV10 released this share of a whole cycle's measured heat, which includes the film's condensation: 72% for Al₂O₃. RPBE has no dispersion term, so can put a state that dispersion binds, as it does a large adsorbed molecule, far too high. The methods' agreement is therefore also counted without it."], "members": [{"member": "amorphous InGaZnO₄ with 6.9 OH per nm²", "note": "Its own record lists a doubt. It counts from the gas bound at another site. It lies at whichever site of one amorphous patch its own search chose, so a difference from another member can be that of their sites.", "r²SCAN+rVV10": 1.97, "HSE06-D3(BJ)": 2.14, "rev-vdW-DF2": 1.76, "RPBE": 1.54, "ωB97M-V": 1.93}, {"member": "hydroxylated bixbyite In₂O₃(111), with 3.4 bridging OH per nm²", "note": "Its own record lists a doubt. It counts from the gas bound at another site.", "r²SCAN+rVV10": 1.8, "HSE06-D3(BJ)": 1.86, "rev-vdW-DF2": 1.61, "RPBE": 1.32, "ωB97M-V": 1.77}, {"member": "hydroxylated rutile SnO₂(110), with 4.7 terminal OH and 4.7 bridging OH per nm²", "r²SCAN+rVV10": 1.17, "HSE06-D3(BJ)": 1.28, "rev-vdW-DF2": 1.13, "RPBE": 0.88, "ωB97M-V": 1.1}, {"member": "hydroxylated wurtzite ZnO(0001), with 5.6 bridging OH per nm²", "note": "Its own record lists a doubt. It counts from the gas bound at another site.", "r²SCAN+rVV10": 2.03, "HSE06-D3(BJ)": 2.1, "rev-vdW-DF2": 1.84, "RPBE": 1.27, "ωB97M-V": 1.94}, {"member": "hydroxylated β-Ga₂O₃(010), with 5.8 terminal OH and 5.8 bridging OH per nm²", "note": "Its own record lists a doubt. It counts from the gas bound at another site.", "r²SCAN+rVV10": 1.73, "HSE06-D3(BJ)": 1.68, "rev-vdW-DF2": 1.49, "RPBE": 0.77, "ωB97M-V": 1.72}], "agreement": {"margin": 0.03, "all methods but RPBE": {"on_each_member's_sign": {"agree": 5, "disagree": 0}, "on_each_pair's_order": {"agree": 9, "disagree": 1}}, "all methods": {"on_each_member's_sign": {"agree": 5, "disagree": 0}, "on_each_pair's_order": {"agree": 7, "disagree": 3}}, "HSE06-D3(BJ) against r²SCAN+rVV10": {"on_each_member's_sign": {"agree": 5, "disagree": 0}, "on_each_pair's_order": {"agree": 9, "disagree": 1}, "mean_difference": 0.072, "mean_absolute_difference_as_percent_of_the_mean_size": 5.3, "mean_absolute_difference_in_changes_between_members_as_percent_of_their_mean_size": 25.0}, "rev-vdW-DF2 against r²SCAN+rVV10": {"on_each_member's_sign": {"agree": 5, "disagree": 0}, "on_each_pair's_order": {"agree": 10, "disagree": 0}, "mean_difference": -0.174, "mean_absolute_difference_as_percent_of_the_mean_size": 10.0, "mean_absolute_difference_in_changes_between_members_as_percent_of_their_mean_size": 21.4}, "ωB97M-V against r²SCAN+rVV10": {"on_each_member's_sign": {"agree": 5, "disagree": 0}, "on_each_pair's_order": {"agree": 9, "disagree": 0, "too_close_to_tell": 1}, "mean_difference": -0.048, "mean_absolute_difference_as_percent_of_the_mean_size": 2.8, "mean_absolute_difference_in_changes_between_members_as_percent_of_their_mean_size": 10.2}, "RPBE against r²SCAN+rVV10": {"on_each_member's_sign": {"agree": 5, "disagree": 0}, "on_each_pair's_order": {"agree": 7, "disagree": 3}, "mean_difference": -0.584, "mean_absolute_difference_as_percent_of_the_mean_size": 33.6, "mean_absolute_difference_in_changes_between_members_as_percent_of_their_mean_size": 85.2}}}, {"quantity": "the saddle's energy from the gas, in eV", "methods_and_checks": ["Plane-wave PAW DFT on slabs in the DFT code, with no zero-point terms. A learned potential proposed the structures, r²SCAN+rVV10 converged them, and any other method is a single point on those. This sort of step missed our check against measurements. Against 4 measured apparent activation energies, of silanes with silica's OH and of water with Al–CH₃, with zero-point terms added, r²SCAN+rVV10 was off by 0.27 eV on average (31% of their mean size), and too low in 2. On the same structures the error was 0.26 eV (30%) in HSE06-D3(BJ), 0.28 eV (33%) in rev-vdW-DF2, 0.48 eV (56%) in RPBE. Of 5 differences over 0.3 eV between those cases, r²SCAN+rVV10 had the right sign in 3, and was off by 0.45 eV (55%) on average. One reference was measured in supercritical CO₂, and one is our slope through two measured rates. No barrier of a metal precursor, or on a nitride, was checked. As a rough test of energies, one molecule's ligand exchanges in r²SCAN+rVV10 released this share of a whole cycle's measured heat, which includes the film's condensation: 72% for Al₂O₃. RPBE has no dispersion term, so can put a state that dispersion binds, as it does a large adsorbed molecule, far too high. The methods' agreement is therefore also counted without it."], "members": [{"member": "amorphous InGaZnO₄ with 6.9 OH per nm²", "note": "Its own record lists a doubt. It lies at whichever site of one amorphous patch its own search chose, so a difference from another member can be that of their sites. Its saddle is very loose, or another motion's.", "r²SCAN+rVV10": 0.42, "HSE06-D3(BJ)": 0.56, "rev-vdW-DF2": 0.46, "RPBE": 0.92, "ωB97M-V": 0.48}, {"member": "hydroxylated bixbyite In₂O₃(111), with 3.4 bridging OH per nm²", "note": "Its own record lists a doubt.", "r²SCAN+rVV10": 0.42, "HSE06-D3(BJ)": 0.54, "rev-vdW-DF2": 0.49, "RPBE": 0.87, "ωB97M-V": 0.44}, {"member": "hydroxylated rutile SnO₂(110), with 4.7 terminal OH and 4.7 bridging OH per nm²", "r²SCAN+rVV10": 0.19, "HSE06-D3(BJ)": 0.37, "rev-vdW-DF2": 0.29, "RPBE": 0.7, "ωB97M-V": 0.38}, {"member": "hydroxylated wurtzite ZnO(0001), with 5.6 bridging OH per nm²", "note": "Only a part of the step has a saddle."}, {"member": "hydroxylated β-Ga₂O₃(010), with 5.8 terminal OH and 5.8 bridging OH per nm²", "note": "Only a part of the step has a saddle."}], "agreement": {"margin": 0.03, "all methods but RPBE": {"on_each_member's_sign": {"agree": 3, "disagree": 0}, "on_each_pair's_order": {"agree": 2, "disagree": 0, "too_close_to_tell": 1}}, "all methods": {"on_each_member's_sign": {"agree": 3, "disagree": 0}, "on_each_pair's_order": {"agree": 2, "disagree": 0, "too_close_to_tell": 1}}, "HSE06-D3(BJ) against r²SCAN+rVV10": {"on_each_member's_sign": {"agree": 3, "disagree": 0}, "on_each_pair's_order": {"agree": 2, "disagree": 0, "too_close_to_tell": 1}, "mean_difference": 0.147, "mean_absolute_difference_as_percent_of_the_mean_size": 42.7, "mean_absolute_difference_in_changes_between_members_as_percent_of_their_mean_size": 26.1}, "rev-vdW-DF2 against r²SCAN+rVV10": {"on_each_member's_sign": {"agree": 3, "disagree": 0}, "on_each_pair's_order": {"agree": 2, "disagree": 0, "too_close_to_tell": 1}, "mean_difference": 0.07, "mean_absolute_difference_as_percent_of_the_mean_size": 20.4, "mean_absolute_difference_in_changes_between_members_as_percent_of_their_mean_size": 26.1}, "ωB97M-V against r²SCAN+rVV10": {"on_each_member's_sign": {"agree": 3, "disagree": 0}, "on_each_pair's_order": {"agree": 2, "disagree": 0, "too_close_to_tell": 1}, "mean_difference": 0.09, "mean_absolute_difference_as_percent_of_the_mean_size": 26.2, "mean_absolute_difference_in_changes_between_members_as_percent_of_their_mean_size": 73.9}, "RPBE against r²SCAN+rVV10": {"on_each_member's_sign": {"agree": 3, "disagree": 0}, "on_each_pair's_order": {"agree": 2, "disagree": 0, "too_close_to_tell": 1}, "mean_difference": 0.487, "mean_absolute_difference_as_percent_of_the_mean_size": 141.7, "mean_absolute_difference_in_changes_between_members_as_percent_of_their_mean_size": 26.1}}}, {"quantity": "the adsorption energy, in eV", "methods_and_checks": ["Plane-wave PAW DFT on slabs in the DFT code, with no zero-point terms. A learned potential proposed the structures, r²SCAN+rVV10 converged them, and any other method is a single point on those. This sort of step missed our check against measurements. Against 4 measured apparent activation energies, of silanes with silica's OH and of water with Al–CH₃, with zero-point terms added, r²SCAN+rVV10 was off by 0.27 eV on average (31% of their mean size), and too low in 2. On the same structures the error was 0.26 eV (30%) in HSE06-D3(BJ), 0.28 eV (33%) in rev-vdW-DF2, 0.48 eV (56%) in RPBE. Of 5 differences over 0.3 eV between those cases, r²SCAN+rVV10 had the right sign in 3, and was off by 0.45 eV (55%) on average. One reference was measured in supercritical CO₂, and one is our slope through two measured rates. No barrier of a metal precursor, or on a nitride, was checked. As a rough test of energies, one molecule's ligand exchanges in r²SCAN+rVV10 released this share of a whole cycle's measured heat, which includes the film's condensation: 72% for Al₂O₃. RPBE has no dispersion term, so can put a state that dispersion binds, as it does a large adsorbed molecule, far too high. The methods' agreement is therefore also counted without it."], "members": [{"member": "amorphous InGaZnO₄ with 6.9 OH per nm²", "note": "Its own record lists a doubt. In its adsorbed state a bond of the surface's own has already changed. It lies at whichever site of one amorphous patch its own search chose, so a difference from another member can be that of their sites.", "r²SCAN+rVV10": -1.16, "HSE06-D3(BJ)": -1.14, "rev-vdW-DF2": -0.96, "RPBE": -0.63, "ωB97M-V": -1.08}, {"member": "hydroxylated bixbyite In₂O₃(111), with 3.4 bridging OH per nm²", "note": "Its own record lists a doubt.", "r²SCAN+rVV10": -1.11, "HSE06-D3(BJ)": -1.02, "rev-vdW-DF2": -0.94, "RPBE": -0.45, "ωB97M-V": -1.06}, {"member": "hydroxylated rutile SnO₂(110), with 4.7 terminal OH and 4.7 bridging OH per nm²", "r²SCAN+rVV10": -0.71, "HSE06-D3(BJ)": -0.67, "rev-vdW-DF2": -0.64, "RPBE": -0.19, "ωB97M-V": -0.6}, {"member": "hydroxylated wurtzite ZnO(0001), with 5.6 bridging OH per nm²", "note": "Its own record lists a doubt. In its adsorbed state a bond of the surface's own has already changed.", "r²SCAN+rVV10": -1.4, "HSE06-D3(BJ)": -1.31, "rev-vdW-DF2": -1.23, "RPBE": -0.68, "ωB97M-V": -1.34}, {"member": "hydroxylated β-Ga₂O₃(010), with 5.8 terminal OH and 5.8 bridging OH per nm²", "note": "Its own record lists a doubt.", "r²SCAN+rVV10": -1.01, "HSE06-D3(BJ)": -0.84, "rev-vdW-DF2": -0.8, "RPBE": -0.15, "ωB97M-V": -0.93}], "agreement": {"margin": 0.03, "all methods but RPBE": {"on_each_member's_sign": {"agree": 5, "disagree": 0}, "on_each_pair's_order": {"agree": 9, "disagree": 0, "too_close_to_tell": 1}}, "all methods": {"on_each_member's_sign": {"agree": 5, "disagree": 0}, "on_each_pair's_order": {"agree": 8, "disagree": 1, "too_close_to_tell": 1}}, "HSE06-D3(BJ) against r²SCAN+rVV10": {"on_each_member's_sign": {"agree": 5, "disagree": 0}, "on_each_pair's_order": {"agree": 10, "disagree": 0}, "mean_difference": 0.082, "mean_absolute_difference_as_percent_of_the_mean_size": 7.6, "mean_absolute_difference_in_changes_between_members_as_percent_of_their_mean_size": 22.9}, "rev-vdW-DF2 against r²SCAN+rVV10": {"on_each_member's_sign": {"agree": 5, "disagree": 0}, "on_each_pair's_order": {"agree": 9, "disagree": 0, "too_close_to_tell": 1}, "mean_difference": 0.164, "mean_absolute_difference_as_percent_of_the_mean_size": 15.2, "mean_absolute_difference_in_changes_between_members_as_percent_of_their_mean_size": 20.3}, "ωB97M-V against r²SCAN+rVV10": {"on_each_member's_sign": {"agree": 5, "disagree": 0}, "on_each_pair's_order": {"agree": 9, "disagree": 0, "too_close_to_tell": 1}, "mean_difference": 0.076, "mean_absolute_difference_as_percent_of_the_mean_size": 7.1, "mean_absolute_difference_in_changes_between_members_as_percent_of_their_mean_size": 9.2}, "RPBE against r²SCAN+rVV10": {"on_each_member's_sign": {"agree": 5, "disagree": 0}, "on_each_pair's_order": {"agree": 9, "disagree": 1}, "mean_difference": 0.658, "mean_absolute_difference_as_percent_of_the_mean_size": 61.0, "mean_absolute_difference_in_changes_between_members_as_percent_of_their_mean_size": 56.9}}}, {"quantity": "the reaction energy, in eV", "methods_and_checks": ["Plane-wave PAW DFT on slabs in the DFT code, with no zero-point terms. A learned potential proposed the structures, r²SCAN+rVV10 converged them, and any other method is a single point on those. This sort of step missed our check against measurements. Against 4 measured apparent activation energies, of silanes with silica's OH and of water with Al–CH₃, with zero-point terms added, r²SCAN+rVV10 was off by 0.27 eV on average (31% of their mean size), and too low in 2. On the same structures the error was 0.26 eV (30%) in HSE06-D3(BJ), 0.28 eV (33%) in rev-vdW-DF2, 0.48 eV (56%) in RPBE. Of 5 differences over 0.3 eV between those cases, r²SCAN+rVV10 had the right sign in 3, and was off by 0.45 eV (55%) on average. One reference was measured in supercritical CO₂, and one is our slope through two measured rates. No barrier of a metal precursor, or on a nitride, was checked. As a rough test of energies, one molecule's ligand exchanges in r²SCAN+rVV10 released this share of a whole cycle's measured heat, which includes the film's condensation: 72% for Al₂O₃. RPBE has no dispersion term, so can put a state that dispersion binds, as it does a large adsorbed molecule, far too high. The methods' agreement is therefore also counted without it."], "members": [{"member": "amorphous InGaZnO₄ with 6.9 OH per nm²", "note": "Its own record lists a doubt. It lies at whichever site of one amorphous patch its own search chose, so a difference from another member can be that of their sites.", "r²SCAN+rVV10": 0.32, "HSE06-D3(BJ)": 0.45, "rev-vdW-DF2": 0.31, "RPBE": 0.05, "ωB97M-V": 0.32}, {"member": "hydroxylated bixbyite In₂O₃(111), with 3.4 bridging OH per nm²", "note": "Its own record lists a doubt.", "r²SCAN+rVV10": 0.69, "HSE06-D3(BJ)": 0.83, "rev-vdW-DF2": 0.67, "RPBE": 0.65, "ωB97M-V": 0.71}, {"member": "hydroxylated rutile SnO₂(110), with 4.7 terminal OH and 4.7 bridging OH per nm²", "r²SCAN+rVV10": 0.46, "HSE06-D3(BJ)": 0.61, "rev-vdW-DF2": 0.48, "RPBE": 0.46, "ωB97M-V": 0.49}, {"member": "hydroxylated wurtzite ZnO(0001), with 5.6 bridging OH per nm²", "note": "Its own record lists a doubt.", "r²SCAN+rVV10": 0.63, "HSE06-D3(BJ)": 0.79, "rev-vdW-DF2": 0.62, "RPBE": 0.59, "ωB97M-V": 0.6}, {"member": "hydroxylated β-Ga₂O₃(010), with 5.8 terminal OH and 5.8 bridging OH per nm²", "note": "Its own record lists a doubt.", "r²SCAN+rVV10": 0.43, "HSE06-D3(BJ)": 0.62, "rev-vdW-DF2": 0.46, "RPBE": 0.37, "ωB97M-V": 0.44}], "agreement": {"margin": 0.03, "all methods but RPBE": {"on_each_member's_sign": {"agree": 5, "disagree": 0}, "on_each_pair's_order": {"agree": 9, "disagree": 0, "too_close_to_tell": 1}}, "all methods": {"on_each_member's_sign": {"agree": 5, "disagree": 0}, "on_each_pair's_order": {"agree": 9, "disagree": 0, "too_close_to_tell": 1}}, "HSE06-D3(BJ) against r²SCAN+rVV10": {"on_each_member's_sign": {"agree": 5, "disagree": 0}, "on_each_pair's_order": {"agree": 9, "disagree": 0, "too_close_to_tell": 1}, "mean_difference": 0.154, "mean_absolute_difference_as_percent_of_the_mean_size": 30.4, "mean_absolute_difference_in_changes_between_members_as_percent_of_their_mean_size": 14.9}, "rev-vdW-DF2 against r²SCAN+rVV10": {"on_each_member's_sign": {"agree": 5, "disagree": 0}, "on_each_pair's_order": {"agree": 9, "disagree": 0, "too_close_to_tell": 1}, "mean_difference": 0.002, "mean_absolute_difference_as_percent_of_the_mean_size": 3.6, "mean_absolute_difference_in_changes_between_members_as_percent_of_their_mean_size": 13.8}, "ωB97M-V against r²SCAN+rVV10": {"on_each_member's_sign": {"agree": 5, "disagree": 0}, "on_each_pair's_order": {"agree": 9, "disagree": 0, "too_close_to_tell": 1}, "mean_difference": 0.006, "mean_absolute_difference_as_percent_of_the_mean_size": 3.6, "mean_absolute_difference_in_changes_between_members_as_percent_of_their_mean_size": 14.9}, "RPBE against r²SCAN+rVV10": {"on_each_member's_sign": {"agree": 5, "disagree": 0}, "on_each_pair's_order": {"agree": 9, "disagree": 0, "too_close_to_tell": 1}, "mean_difference": -0.082, "mean_absolute_difference_as_percent_of_the_mean_size": 16.2, "mean_absolute_difference_in_changes_between_members_as_percent_of_their_mean_size": 59.6}}}]}